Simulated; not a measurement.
{"formula": "LaYbOs2Si2", "space_group": "P4mm", "property": "Mössbauer parameters", "of": {"nucleus": "189Os"}, "method": {"name": "r²SCAN", "program": "dft", "known_error": "These runs use's own PAW data, which differ from the ground state's."}, "notes": ["The parameters are for atoms at rest. Velocities are for the γ ray of 36.2 keV. The coupling is eQVzz, for the ground level's tabulated quadrupole moment Q of +860 mb (Stone, IAEA, INDC(NDS)-0833, 2021).", "The isomer shift is against a source of ¹⁸⁹Ir, from the density at the nucleus by a straight line that is fitted to the measured shifts of 5 sites. So few sites, none of them in an alloy, make the known error itself unsure, and three of them are complex ions, which we calculated in salts of our own choice. We haven't compared this nucleus's calculated couplings with measured ones.", "Spin–orbit coupling is left out, which can move the gradients at and beside Yb and Os. In our tests it moved some heavy elements' by next to nothing, and Bi's in Bi₂Se₃ by over half.", "The remaining notes are on the crystal's structure and ground state.", "r²SCAN binds trivalent Yb too weakly, by about 0.6 eV for each Yb atom beyond its usual error, and divalent YbCl₂ by 0.4, in our tests against measurement. It also puts Yb's filled 4f levels too high, which narrows the gap of a compound of divalent Yb or closes it."], "caution": "The crystal's structure or ground state is in some doubt; see the notes after the results.", "values": {"sites": {"Os": {"isomer_shift_mm_per_s": 0.03, "quadrupole_coupling_mm_per_s": 15.94, "Vzz_1e21_V_per_m2": 22.4, "asymmetry": 0.15, "Vzz_axis": "along c"}}}, "structure": {"cell": {"a": 4.251, "c": 6.802}, "sites": [["La", "1a", 0, 0, 0], ["Yb", "1b", 0.5, 0.5, 0.3585], ["Os", "2c", 0.5, 0, 0.665], ["Si", "1a", 0, 0, 0.4955], ["Si", "1b", 0.5, 0.5, 0.84]], "relaxed_in": "r²SCAN", "starting_structure": "a calculated one from the Open Quantum Materials Database"}, "ground_state": {"method": "r²SCAN", "program": "dft", "energy_above_hull_meV_per_atom": 4, "magnetic_order": "none"}, "notes_on_the_results": {"notes": ["By Löwdin's projections in the DFT code, Os's d orbitals hold 7.23 electrons, and dxy + dx²−y² − (dxz + dyz)/2 − dz² is −0.21, with z along the axis of Vzz. These counts move charge from anions to cations, so they compare only between sites with like neighbours, and to about 0.03 electron. A positive imbalance makes Vzz more positive, but uneven p orbitals, which aren't counted, often outweigh it.", "The remaining notes are on the crystal's structure and ground state.", "Spin–orbit coupling takes the ground state's density of states at the Fermi level from 0.74 to 1.15 per eV per atom. So large a change may come from a sharp peak, and is then unreliable."]}, "run_times": {"this_property": ["r²SCAN single point with electric field gradients (6 atoms, 3,136 k-points): 87 s on 4 vCPUs (Intel Xeon).", "r²SCAN single point with electric field gradients on a coarser k-mesh as a check (6 atoms, 1,452 k-points): 32 s on 4 vCPUs (Intel Xeon).", "r²SCAN single point (6 atoms, 640 k-points): 16 s on 4 vCPUs (AMD EPYC).", "Together these used 9.0 vCPU-minutes."]}}